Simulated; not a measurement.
{"material": "amorphous AlN", "defect": "Nb in place of Al", "method": "These results are calculated by density functional theory, in the hybrid HSE06 unless a key names another functional. The film is modelled by 6 periodic cells, with no surface, which were chosen from 12 for a low energy and a wide gap. First the learned potential PET-MAD-S 1.6 quenched them from the melt at about 100 K/ps, with springs to keep hot anions from pairing. r²SCAN then aged each by keeping whichever of over 100 local disturbances lowered it, and r²SCAN+rVV10 relaxed it to zero stress. Plain r²SCAN then relaxed its atoms once more. Each site is a random Al atom of a cell. The film only relaxes about the defect, and isn't melted or annealed with it, so an impurity that was there during growth may be bonded otherwise. Our plane-wave PAW DFT code relaxed each charge at fixed volume and spin, first in r²SCAN (500 eV) from distorted starts and from the neighbouring charges' structures, and then in HSE06 (450 eV) from the best of those, at the k-point (¼, ¼, ¼), with Γ too for the band edges. Spin–orbit coupling and zero-point motion are left out. Charged cells have Kumagai and Oba's correction, and vertical levels that of Gake et al., both in our own code, with the film's dielectric constants from perturbation theory in r²SCAN, at Γ in one to three of its cells.", "known_error": "In our tests, mostly on vacancies, H and main-group guests in oxides and nitrides, a site's thermodynamic level in HSE06 moved by 0.05 eV in VASP at the same structures (root mean square), by 0.2 in a cell four times as large, and by 0.2 with 60% more starts, which moved a mean of six sites by 0.1. Most hardly moved, and a few by 1 eV or more. Those starts moved HSE06's vertical levels by 0.4 eV, and formation energies in both HSE06 and r²SCAN by 0.2, apart from two sites in Si₃N₄. Where we compared them, HSE06's gaps of such cells lay from about 1.5 eV under measured ones (SiO₂ and AlN) to about 1 over (Nb₂O₅), so whether a level near an edge is in a real film's gap isn't settled.", "check_against_measurements": "We found no measured level of an identified defect in an amorphous nitride. In HSE06, eleven vertical levels in amorphous oxides were 0.9 eV from measured absorption, photoemission and detrapping energies (root mean square), which misses our bar of 0.6, though an absorption also has the attraction that these leave out. The error in a change was 1.2 eV, against 2.1 for predicting none. HSE06's thermodynamic levels in two silicate glasses failed against redox potentials in melts: under 80% of pairs were in order, and changes were worse than predicting none. A melt compensates each charge and these cells don't, and the errors follow the defect's charge, by about 1 eV for each unit.", "definitions": "A level is the Fermi level at which two relaxed charges are equal in energy, whatever barrier lies between them. A vertical level keeps the atoms of its first charge, and has no attraction between electron and hole. Each method's edges are its own highest filled and lowest empty levels of the same cell with nothing added. They can be tail states, and they and the film's own traps can lie on the miscoordinated atoms that a fast quench leaves. U is the level at which a charge gains an electron less that at which it loses one. It is given only at sites where every carrier is on or beside the defect, and the spin on the Nb changes in both steps with no bond between anions made or broken, so its mean needn't be the difference of the mean levels. A carrier counts as spread if under about half of it lies in a sphere of 15 atoms' volume. So small a cell can't hold a shallow, hydrogen-like state. A state with no unpaired electron is spin-restricted. Each method has its own state of each charge, which is the lowest that it found, except that one with a spread carrier has to be 0.7 eV lower to count, and one with a carrier trapped elsewhere 0.5 eV. Charges that weren't tried can be lower, as the film itself can trap further carriers. A bond is any contact within 0.45 Å of the covalent radii's sum that no third atom bridges at over 80°. Formation energies have the Fermi level at the method's own valence edge, and exchange atoms with bcc Nb and fcc Al. They leave out what the glass itself gained, where undoing the defect shows a gain. If the Nb held all the change, its formal valence would be the charge plus 3. An atom's spin or share is that in its Voronoi cell.", "charges_tried": ["+2", "+1", "0", "−1"], "site": "4 of 6", "place_angstrom": [0.72, 3.85, 6.39], "bonds_of_the_Al_that_was_there_in_r2scan": "N at 1.89, N at 1.91, N at 1.92, N at 1.94 Å", "the_host_cells_atoms_by_number_of_bonds_in_r2scan": {"Al": {"3": 1, "4": 46, "5": 7}, "N": {"3": 2, "4": 48, "5": 4}}, "structure_before_relaxing_made_from_the_r2scan_host": {"lattice_angstrom": [[10.64, 0.032, 0.076], [0.032, 10.43, -0.013], [0.077, -0.012, 10.576]], "positions_angstrom": {"Al1": [0.08, 3.07, 1.51], "Al2": [3.07, 3.38, 2.06], "Al3": [7.61, 7.32, 9.14], "Al4": [1.9, 0.42, 2.37], "Al5": [6.91, 9.7, 7.5], "Al6": [1.07, 4.01, 9.24], "Al7": [3.05, 5.89, 10.3], "Al8": [10.5, 1.34, 9.67], "Al9": [6.31, 9.8, 10.33], "Al10": [8.02, 2.43, 0.24], "Al11": [1.27, 5.25, 1.97], "Al12": [1.9, 6.52, 4.48], "Al13": [4.07, 3.33, 9.37], "Al14": [9.0, 4.56, 8.73], "Al15": [5.57, 10.04, 2.49], "Al16": [0.2, 6.33, 6.88], "Al17": [3.34, 9.03, 0.44], "Al18": [6.84, 1.03, 5.59], "Al19": [6.19, 1.98, 8.67], "Al20": [9.83, 1.32, 5.18], "Al21": [0.32, 9.42, 4.92], "Al22": [7.14, 7.57, 1.67], "Al23": [8.48, 9.58, 3.5], "Al24": [8.55, 4.41, 5.58], "Al25": [6.03, 8.56, 4.52], "Al26": [3.07, 5.5, 7.19], "Al27": [9.64, 6.77, 3.81], "Al28": [3.93, 2.73, 6.53], "Al29": [3.9, 0.07, 8.43], "Al30": [5.58, 2.26, 0.91], "Al31": [10.1, 0.77, 2.19], "Al32": [7.27, 4.97, 2.44], "Al33": [9.98, 9.31, 7.76], "Al34": [0.58, 8.18, 1.86], "Al35": [7.62, 2.28, 3.06], "Al36": [5.61, 3.94, 4.78], "Al37": [4.65, 7.67, 8.6], "Al38": [6.13, 4.9, 7.8], "Al39": [1.31, 8.48, 9.44], "Al40": [6.55, 5.11, 10.47], "Al41": [1.56, 1.09, 7.09], "Al42": [4.76, 6.52, 5.56], "Al43": [9.36, 9.02, 0.22], "Al44": [3.12, 8.49, 3.56], "Al45": [4.42, 5.67, 2.53], "Al46": [8.21, 7.48, 5.93], "Al47": [4.45, 10.44, 5.56], "Al48": [2.36, 1.4, 10.29], "Al49": [4.65, 2.03, 3.53], "Al50": [9.65, 6.08, 0.57], "Al51": [1.67, 2.32, 4.13], "Al52": [2.36, 8.47, 6.65], "Al53": [8.63, 2.49, 7.47], "N54": [3.01, 5.25, 1.38], "N55": [9.71, 9.47, 2.03], "N56": [10.6, 0.18, 6.51], "N57": [4.95, 9.48, 0.95], "N58": [7.79, 4.22, 7.28], "N59": [4.72, 4.62, 6.38], "N60": [1.64, 5.47, 5.97], "N61": [10.68, 4.83, 8.02], "N62": [0.83, 1.36, 0.94], "N63": [3.75, 7.24, 6.98], "N64": [3.74, 6.7, 3.94], "N65": [1.8, 8.37, 4.89], "N66": [5.96, 6.11, 1.59], "N67": [8.29, 8.37, 7.62], "N68": [3.0, 1.65, 3.05], "N69": [4.53, 3.91, 3.27], "N70": [0.29, 4.58, 0.42], "N71": [9.78, 2.97, 5.95], "N72": [6.18, 9.81, 5.86], "N73": [5.14, 1.95, 5.31], "N74": [9.07, 2.22, 1.83], "N75": [2.22, 9.07, 2.0], "N76": [7.67, 8.48, 10.61], "N77": [9.43, 6.05, 5.59], "N78": [1.22, 3.64, 2.88], "N79": [6.49, 6.97, 5.33], "N80": [6.93, 3.66, 1.12], "N81": [2.08, 2.57, 5.98], "N82": [2.85, 4.7, 8.9], "N83": [5.98, 6.44, 8.87], "N84": [4.34, 1.9, 8.16], "N85": [7.38, 3.95, 4.11], "N86": [0.79, 7.99, 7.64], "N87": [1.35, 2.11, 8.81], "N88": [9.18, 2.68, 9.31], "N89": [6.01, 1.41, 2.54], "N90": [8.37, 5.76, 9.91], "N91": [7.35, 1.2, 7.38], "N92": [10.2, 10.01, 9.45], "N93": [0.72, 6.65, 3.0], "N94": [8.64, 6.3, 2.25], "N95": [5.84, 3.79, 9.25], "N96": [2.64, 10.11, 9.72], "N97": [5.47, 9.42, 8.65], "N98": [0.48, 0.73, 3.77], "N99": [3.13, 7.59, 9.82], "N100": [10.71, 7.64, 0.24], "N101": [6.7, 1.21, 10.29], "N102": [3.04, 10.24, 6.79], "N103": [3.68, 2.52, 0.43], "N104": [9.35, 8.5, 4.69], "N105": [8.22, 0.94, 4.32], "N106": [6.93, 8.87, 2.96], "N107": [4.47, 9.58, 3.95], "Nb108": [0.72, 3.85, 6.39]}}, "gap_in_hse06_ev": 3.6, "gap_in_r2scan_ev": 2.86, "levels": [{"charges": "+2/+1", "above_valence_edge_in_hse06_ev": 1.04, "below_conduction_edge_in_hse06_ev": 2.57, "above_valence_edge_in_r2scan_ev": 0.56}, {"charges": "+1/0", "above_valence_edge_in_hse06_ev": 2.35, "below_conduction_edge_in_hse06_ev": 1.26, "above_valence_edge_in_r2scan_ev": 1.83}, {"charges": "0/−1", "above_valence_edge_in_hse06_ev": 3.16, "below_conduction_edge_in_hse06_ev": 0.45, "above_valence_edge_in_r2scan_ev": 2.55}], "vertical_levels": [{"from_charge": "+2", "to_charge": "+1", "above_valence_edge_in_hse06_ev": 1.99, "below_conduction_edge_in_hse06_ev": 1.61}, {"from_charge": "+1", "to_charge": "+2", "above_valence_edge_in_hse06_ev": 0.32, "below_conduction_edge_in_hse06_ev": 3.29}, {"from_charge": "+1", "to_charge": "0", "above_valence_edge_in_hse06_ev": 3.16, "below_conduction_edge_in_hse06_ev": 0.45}, {"from_charge": "0", "to_charge": "+1", "above_valence_edge_in_hse06_ev": 1.54, "below_conduction_edge_in_hse06_ev": 2.07}, {"from_charge": "−1", "to_charge": "0", "above_valence_edge_in_hse06_ev": 2.04, "below_conduction_edge_in_hse06_ev": 1.57}], "u_by_charge_in_hse06_ev": {"+1": 1.31, "0": 0.81}, "states_in_hse06": [{"charge": "+2", "unpaired_electrons": 0, "lowest_of_the_charges_tried_at_fermi_levels": "below 1.04 eV", "formation_energy_in_r2scan_ev": 0.89, "correction_included_in_hse06_ev": 1.16, "bonds_of_the_added_Nb": "N at 1.93, N at 1.98, N at 1.99, N at 2.00, N at 2.60 Å", "unpaired_electrons_tried_in_either_method": [0, 2], "starts": {"HSE06": 1, "r²SCAN": 13}, "largest_force_ev_per_angstrom": 0.032, "relaxed_positions_of_atoms_that_moved_over_0.15_angstrom": {"Al6": [1.08, 4.09, 9.38], "N87": [1.27, 2.23, 8.65], "Nb108": [0.75, 3.73, 6.59]}}, {"charge": "+1", "unpaired_electrons": 1, "carriers": "on or beside the defect", "lowest_of_the_charges_tried_at_fermi_levels": "above 1.04 eV and below 2.35 eV", "formation_energy_in_r2scan_ev": 1.45, "correction_included_in_hse06_ev": 0.39, "bonds_of_the_added_Nb": "N at 1.98, N at 1.99, N at 2.02, N at 2.06 Å", "atoms_with_most_spin": [{"atom": "Nb108", "spin": 0.74}], "unpaired_electrons_tried_in_either_method": [1], "starts": {"HSE06": 1, "r²SCAN": 9}, "largest_force_ev_per_angstrom": 0.029}, {"charge": "0", "unpaired_electrons": 2, "carriers": "on or beside the defect", "lowest_of_the_charges_tried_at_fermi_levels": "above 2.35 eV and below 3.16 eV", "formation_energy_in_r2scan_ev": 3.28, "bonds_of_the_added_Nb": "N at 2.01, N at 2.05, N at 2.09, N at 2.21 Å", "atoms_with_most_spin": [{"atom": "Nb108", "spin": 1.45}], "other_minima": [{"uncorrected_energy_over_this_in_hse06_ev": 0.14, "unpaired_electrons": 0}], "unpaired_electrons_tried_in_either_method": [0, 2], "starts": {"HSE06": 2, "r²SCAN": 11}, "largest_force_ev_per_angstrom": 0.026, "relaxed_positions_of_atoms_that_moved_over_0.15_angstrom": {"N60": [1.7, 5.69, 6.02], "N71": [9.57, 2.89, 5.97], "Nb108": [0.73, 3.89, 6.13]}}, {"charge": "−1", "unpaired_electrons": 1, "carriers": "on or beside the defect", "lowest_of_the_charges_tried_at_fermi_levels": "above 3.16 eV", "formation_energy_in_r2scan_ev": 5.83, "correction_included_in_hse06_ev": 0.0, "bonds_of_the_added_Nb": "N at 1.92, N at 2.09, N at 2.10, N at 2.33, Al at 2.58 Å", "atoms_with_most_spin": [{"atom": "Nb108", "spin": 0.78}], "other_minima": [{"uncorrected_energy_over_this_in_hse06_ev": 0.05, "unpaired_electrons": 3, "carriers": "some trapped elsewhere in the film"}, {"uncorrected_energy_over_this_in_hse06_ev": 0.2, "unpaired_electrons": 1}], "unpaired_electrons_tried_in_either_method": [1, 3], "starts": {"HSE06": 3, "r²SCAN": 11}, "largest_force_ev_per_angstrom": 0.033, "relaxed_positions_of_atoms_that_moved_over_0.15_angstrom": {"Al51": [1.51, 2.39, 4.02], "Al53": [8.52, 2.49, 7.58], "N71": [9.52, 2.88, 6.12], "N78": [1.27, 3.63, 2.66], "N81": [2.31, 2.5, 6.05], "Nb108": [0.8, 3.68, 6.14]}}]}